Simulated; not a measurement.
{"formula": "LuNbO4", "space_group": "I4_1/a", "property": "electric field gradients and quadrupole couplings", "method": {"name": "r²SCAN", "program": "dft", "known_error": "In our tests on 74 crystals, 83 quadrupole couplings of various elements lay typically 10% from the measured ones, and within 25% four times in five, though small ones can be far off."}, "notes": ["The gradients are for atoms at rest. Vzz is the tensor's principal value of largest size. A coupling is the size of eQVzz/h, for the isotope's tabulated quadrupole moment Q (Stone, IAEA, INDC(NDS)-0833, 2021).", "Spin–orbit coupling is left out, which can move the gradients at and beside Lu. In our tests it moved some heavy elements' by next to nothing, and Bi's in Bi₂Se₃ by over half.", "The remaining notes are on the crystal's structure and ground state.", "In a wide-gap oxide of Ti, V, Nb, Ta, Mo or W, the gap in r²SCAN is typically 0 to 15% below the measured edge of absorption, by our tests."], "values": {"sites": {"Lu": {"Vzz_1e21_V_per_m2": -2.77, "asymmetry": 0.0, "isotope": "175Lu", "quadrupole_coupling_size_MHz": 233, "highest_NQR_line_MHz": 50.0}, "Nb": {"Vzz_1e21_V_per_m2": 8.88, "asymmetry": 0.0, "Vzz_axis": "along c", "isotope": "93Nb", "quadrupole_coupling_size_MHz": 68.7, "highest_NQR_line_MHz": 11.4}, "O": {"Vzz_1e21_V_per_m2": 1.53, "asymmetry": 0.18, "isotope": "17O", "quadrupole_coupling_size_MHz": 0.95, "highest_NQR_line_MHz": 0.283}}}, "structure": {"origin_choice": 2, "cell": {"a": 5.134, "c": 10.816}, "sites": [["Lu", "4a", 0, 0.25, 0.125], ["Nb", "4b", 0, 0.25, 0.625], ["O", "16f", 0.1828, 0.0024, 0.2845]], "relaxed_in": "r²SCAN", "starting_structure": "a guess, made by putting other elements into another crystal's structure, and relaxing or resizing it with learned potentials"}, "ground_state": {"method": "r²SCAN", "program": "dft", "energy_above_hull_meV_per_atom": 0, "magnetic_order": "none"}, "notes_on_the_results": {"notes": ["By Löwdin's projections, Nb's d orbitals hold 3.08 electrons, and dxy + dx²−y² − (dxz + dyz)/2 − dz² is +0.07, with z along the axis of Vzz. These counts move charge from anions to cations, so they compare only between sites with like neighbours, and to about 0.03 electron. A positive imbalance makes Vzz more positive, but uneven p orbitals, which aren't counted, often outweigh it."]}, "run_times": {"this_property": ["r²SCAN single point with electric field gradients (12 atoms, 256 k-points): 10 s on 4 vCPUs (AMD EPYC).", "r²SCAN single point (12 atoms, 256 k-points): 14 s on 4 vCPUs (AMD EPYC).", "Together these used 96 vCPU-seconds."]}}